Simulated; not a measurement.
{"formula": "KNaCeSe3", "space_group": "P2_1/m", "property": "orbital make-up of the electronic states", "method": {"name": "r²SCAN+rVV10, with Löwdin's projections of the states", "program": "our DFT code", "known_error": "In our tests on 61 crystals, our DFT code and VASP agreed within 0.05 eV on a centre and 1 point on a share nine times in ten, but another choice of orbitals often changes a share by 10 to 60% of itself, and typically moves a centre by 0.1 eV, or by 0.3 for an early metal's d and 0.7 for a metal's p."}, "notes": ["Our DFT code projects the states on free atoms' orbitals, made orthogonal by Löwdin's method, and our own script averages over energy, so counts and shares are approximate.", "A shell's centre is the mean energy of the middle 80% of its filled states, over all its element's atoms, and its marks are the means around their 10% and 90% points. Its count includes its share of the bonds, so a formally empty shell has one too.", "Energies are from the valence-band top, and states are counted down to −12 eV, or −17 for K 3p, Ce 5d and Se 4p. A shell may have gaps between its marks, so its centre is a mean and needn't be a level. Weight in a distant band can pull a mark far out, and the centre too.", "The shares of the highest filled and the lowest empty state are means over any states that are degenerate with them. Those within 0.3 eV can differ, since a flatter band nearby can outweigh that state.", "The rest of the states lies in shells that aren't named, such as most elements' outer s, or in no orbital, as between the atoms. Most metals' empty p shells aren't projected on, so their neighbours' counts and shares take in part of that weight.", "The d shell of Ce is wide enough to take in part of the neighbours' states, so its weight in the filled states can be too high.", "These states are calculated without spin–orbit coupling, which would split Ce 4f and Se 4p.", "The remaining notes are on the crystal's structure and ground state.", "r²SCAN leaves the 4f electron of trivalent Ce at the Fermi level, which can make an insulator a metal. A partly filled 4f shell has several states in r²SCAN, and a calculation can end in one that is up to 0.1 eV per atom above the lowest."], "caution": "The crystal's structure or ground state is in some doubt; see the notes after the results.", "values": {"filled_shells": {"K 3p": {"electrons_per_atom": 6.0, "centre_eV": -12.87, "lower_mark_eV": -13.0, "upper_mark_eV": -12.6}, "Ce 5d": {"electrons_per_atom": 2.1, "centre_eV": null, "lower_mark_eV": null, "upper_mark_eV": -0.8}, "Ce 4f": {"electrons_per_atom": 1.0, "centre_eV": -0.66, "lower_mark_eV": -1.5, "upper_mark_eV": -0.2}, "Se 4p": {"electrons_per_atom": 4.7, "centre_eV": -1.23, "lower_mark_eV": -2.4, "upper_mark_eV": -0.3}}, "shares_within_0.3_eV_of_the_valence_band_top_percent": {"Se 4p": 84, "Ce 4f": 11, "Ce 5d": 3, "the rest": 2}, "shares_within_0.3_eV_of_the_conduction_band_bottom_percent": {"Ce 4f": 96, "Se 4p": 2, "Ce 5d": 1, "the rest": 1}, "shares_of_the_highest_filled_state_percent": {"Se 4p": 81, "Ce 4f": 11, "Ce 5d": 7, "the rest": 1}, "shares_of_the_lowest_empty_state_percent": {"Ce 4f": 99}}, "structure": {"cell": {"a": 7.829, "b": 4.294, "c": 10.137, "beta": 92.43}, "sites": [["K", "2e", 0.0794, 0.25, 0.1648], ["Na", "2e", 0.7649, 0.25, 0.506], ["Ce", "2e", 0.4135, 0.25, 0.8134], ["Se", "2e", 0.1159, 0.25, 0.6665], ["Se", "2e", 0.4376, 0.25, 0.3268], ["Se", "2e", 0.7016, 0.25, 0.0132]], "relaxed_in": "r²SCAN+rVV10", "starting_structure": "a calculated one from the Alexandria database"}, "ground_state": {"method": "r²SCAN+rVV10", "program": "our DFT code", "energy_above_hull_meV_per_atom": 45, "magnetic_order": "none"}, "notes_on_the_results": {"notes": ["Part of Ce 5d lies far down, among the s bands, which pull its lower mark down to −10.6 eV, and can pull its centre too, which comes out at −2.62 eV, so neither is given as a value.", "The highest energy at which K 3p holds most of the states is −12.76 eV, and the next band begins 0.70 eV above that.", "The remaining notes are on the crystal's structure and ground state.", "At its size, the gap in r²SCAN+rVV10 is typically 20 to 40% too narrow, by our tests, and can be under half the real one.", "Its Ce comes out tetravalent, with no moment, which is doubtful in a compound without N, O, F or Cl: in our tests Ce was trivalent in all 30 such compounds that had a gap and a measured structure, though most of their formulas ask for that. So the real crystal, if it exists, may have moments on Ce, and then a narrower gap or none, whatever the method's usual error."]}, "run_times": {"this_property": ["Our DFT code, r²SCAN+rVV10 single point with density of states (12 atoms, 84 k-points, 546-point k-mesh for the density of states): 66 s on 16 vCPUs (Intel Xeon)."]}}